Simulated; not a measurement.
{"formula": "Cs2TlCu2Cl7", "space_group": "I4/mmm", "property": "relaxed structure and formation energy", "method": {"name": "r²SCAN+rVV10", "program": "our DFT code"}, "notes": ["A learned potential took the relaxation's first steps, and DFT finished it. No distortion of lower symmetry was looked for, except any that an order of spins or orbitals brings, so the crystal may be unstable against one.", "The values with spin–orbit coupling rest on a further run, with no atom moved and the spins started along c. All the others leave it out. In our tests on six compounds, our DFT code and VASP differed by 0.01 eV per atom on average in the coupling's effect on the formation energy.", "The hull is built from a list of measured and predicted phases of these elements, in the same method. Most of those were relaxed by a learned potential and then loosely by DFT, which in a few left the potential's cell as it was.", "In our tests the cohesive energies of 22 transition metals missed by 0.4 eV per atom on average, and a compound carries its elements' errors in proportion.", "Without spin–orbit coupling, which lowers free atoms of Tl, Pb, Bi and Po, the cohesive energy is too high.", "The states at the Fermi level are averaged over about 0.1 eV.", "A label such as Cl1 counts that element's sites, in the structure's order.", "The formation energy is relative to bcc Cs, hcp Tl, fcc Cu and Cl₂ molecules.", "Our list of phases has no other structure of this formula, so none was compared.", "r²SCAN binds monovalent Cu in halides too weakly against divalent Cu and the metal, by 0.3 to 0.5 eV for each Cu atom in our tests against measurement. So it makes the real CuCl, CuBr and CuI unstable, and halides with less Cu too stable.", "Without a U, r²SCAN+rVV10 can turn an insulating oxide or halide with moments into a metal.", "r²SCAN+rVV10 can give a metal moments that are too large, or that the real one lacks, and can choose the wrong order."], "structure": {"cell": {"a": 4.924, "c": 25.7}, "sites": [["Cs", "4e", 0, 0, 0.1814], ["Tl", "2a", 0, 0, 0], ["Cu", "4e", 0, 0, 0.4086], ["Cl", "2b", 0, 0, 0.5], ["Cl", "4e", 0, 0, 0.317], ["Cl", "8g", 0, 0.5, 0.0882]], "relaxed_in": "r²SCAN+rVV10", "before_relaxation": {"source": "a calculated one from the Alexandria database", "space_group": "I4/mmm", "cell": {"a": 5.023, "c": 26.24}, "sites": [["Cs", "4e", 0, 0, 0.1798], ["Tl", "2a", 0, 0, 0], ["Cu", "4e", 0, 0, 0.4096], ["Cl", "2b", 0, 0, 0.5], ["Cl", "4e", 0, 0, 0.3188], ["Cl", "8g", 0, 0.5, 0.0872]]}}, "values": {"formation_energy_eV_per_atom": -1.402, "energy_above_hull_meV_per_atom": 32, "cohesive_energy_eV_per_atom": 3.18, "band_gap_eV": 0.0, "states_at_fermi_level_per_eV_per_atom": 0.19, "unenhanced_sommerfeld_coefficient_mJ_per_K2_per_mol_of_atoms": 0.46, "density_g_per_cm3": 4.51, "volume_Å3_per_atom": 25.96, "magnetic_order": "antiferromagnetic", "kind_of_order_is_decided_in_this_method": true, "net_moment_μB_per_formula_unit": 0.0, "formation_energy_with_spin_orbit_eV_per_atom": -1.387, "band_gap_with_spin_orbit_eV": 0.0, "states_at_fermi_level_with_spin_orbit_per_eV_per_atom": 0.2, "dimensions_of_bonding": 3, "is_polar": false, "nearest_neighbours_Å": {"Cu–Cl": 2.35, "Tl–Cl": 3.35, "Cs–Cl": 3.43}, "neighbours": {"Cs": "9 Cl (4 at 3.43, 4 at 3.48 and 1 at 3.49 Å)", "Tl": "12 Cl (8 at 3.35 and 4 at 3.48 Å) [TlCl₁₂ cuboctahedron]", "Cu": "6 Cl (2 at 2.35 and 4 at 2.46 Å) [CuCl₆ octahedron]", "Cl1": "2 Cu at 2.35 Å (180° apart) and 4 Tl at 3.48 Å", "Cl2": "1 Cu at 2.35 Å and 5 Cs (4 at 3.48 and 1 at 3.49 Å)", "Cl3": "2 Cu at 2.46 Å (176° apart), 2 Tl at 3.35 Å and 2 Cs at 3.43 Å"}, "lowest_mixture_of_other_formulas": [{"formula": "CsCuCl3", "space_group": "P6_122", "share_of_atoms": 0.833, "formation_energy_eV_per_atom": -1.479, "structure_is_from": "the Materials Project"}, {"formula": "TlCl", "space_group": "Pm-3m", "share_of_atoms": 0.167, "formation_energy_eV_per_atom": -1.214, "structure_is_from": "the Materials Project"}], "energy_above_that_mixture_meV_per_atom": 32}, "notes_on_the_results": {"notes": ["Through its 12 Cl, Tl shares faces with 4 Tl and 8 Cu, and corners with 4 Tl. Through its 6 Cl, Cu shares faces with 4 Tl, and corners with 5 Cu (Cu–Cl–Cu 176 to 180°). That count leaves out Cs."], "on_the_method": {"known_error": "On compounds with a large volume per atom in our tests, it missed measured formation enthalpies by 0.06 eV per atom and volumes by 1.7% on average. Its competing phases and elements may have used any of our builds. Put on one zero, their energies agreed within 0.13 meV per atom in nine of ten, but about one magnetic run in fifty ended in another state."}}, "run_times": {"relaxation_and_ground_state": ["The learned potential PET-MAD, first guess at the structure, which DFT may not use (12 atoms): 14 s on 4 vCPUs (AMD EPYC).", "Our DFT code, r²SCAN+rVV10 single point, 5 runs (12 atoms): from 12 s (72 k-points, light settings) to 34 s (49 k-points, spin-polarised) on 4 vCPUs (Intel Xeon), summing to 2.0 min.", "Our DFT code, r²SCAN+rVV10 single point, 6 runs (24 atoms, 36 k-points, spin-polarised, light settings): 11 to 31 s each on 16 vCPUs (Intel Xeon), summing to 1.9 min.", "Our DFT code, r²SCAN+rVV10 relaxation, 8 runs (12 atoms): from 16 s (288 k-points, 2 steps) to 50 s (288 k-points, spin-polarised, 5 steps) on 16 vCPUs (Intel Xeon), summing to 4.4 min.", "Our DFT code, r²SCAN+rVV10 relaxation, 3 runs (12 atoms, spin-polarised): from 7.1 min (288 k-points, 5 steps) to 9.8 min (128 k-points, 7 steps) on 16 vCPUs (Intel Xeon), summing to 26 min.", "Our DFT code, r²SCAN+rVV10 single point (12 atoms, 288 k-points, spin-polarised): 3.5 min on 16 vCPUs (Intel Xeon).", "Our DFT code, r²SCAN+rVV10 single point with band energies (12 atoms, 288 k-points, bands at 91 k-points, spin-polarised): 38 s on 16 vCPUs (Intel Xeon).", "Our DFT code, r²SCAN+rVV10 single point with density of states (12 atoms, 72 k-points, 576-point k-mesh for the density of states, spin-polarised): 37 s on 16 vCPUs (Intel Xeon).", "Our DFT code, r²SCAN+rVV10+SOC single point with density of states (12 atoms, 72 k-points, 576-point k-mesh for the density of states): 55 s on 16 vCPUs (Intel Xeon).", "Together these used 10 vCPU-hours."]}}